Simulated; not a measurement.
{"formula": "MnGaF5·2H2O", "space_group": "Imma", "property": "orbital make-up of the electronic states", "method": {"name": "r²SCAN+U (U = 1.7 eV on Mn), with Löwdin's projections of the states", "program": "our DFT code", "known_error": "In our tests on eleven compounds of Cr to Ni, VASP's U, which acts on other orbitals than our DFT code's, gave the d states 1 to 9 points more of the valence edge, in one made the lowest empty state another band's, and moved the d states' centre up by up to 0.4 eV and the anion's p down by up to 0.6 in the five where those were compared, while another choice of orbitals often changes a share by 10 to 60% of itself."}, "notes": ["Our DFT code projects the states on free atoms' orbitals, made orthogonal by Löwdin's method, and our own script averages over energy, so counts and shares are approximate.", "A shell's centre is the mean energy of the middle 80% of its filled states, over all its element's atoms, and its marks are the means around their 10% and 90% points. Its count includes its share of the bonds, so a formally empty shell has one too.", "What a shell has below the lowest energy that is counted, as in the 2s bands of N, O and F, is left out, so its count can be short.", "Energies are from the valence-band top, and states are counted down to −12 eV, or −17 for Ga 4s. A shell may have gaps between its marks, so its centre is a mean and needn't be a level. Weight in a distant band can pull a mark far out, and the centre too.", "The U lowers the filled states of the shell that it acts on and raises the empty ones, so these figures depend on its size.", "The shares of the highest filled and the lowest empty state are means over any states that are degenerate with them. Those within 0.3 eV can differ, since a flatter band nearby can outweigh that state.", "The remaining notes are on the crystal's structure and ground state.", "In our tests on five chlorides and bromides, the gap in r²SCAN with a U was up to 1.5 eV too narrow. We have tested no fluoride, whose gap may be several eV too narrow.", "r²SCAN+U can choose the wrong magnetic order, or give one to a crystal that really has none."], "caution": "Some of these results are doubtful; see the notes after them.", "values": {"filled_shells": {"Mn 3d": {"electrons_per_atom": 5.1, "centre_eV": -1.55, "lower_mark_eV": -4.8, "upper_mark_eV": -0.1}, "Ga 4s": {"electrons_per_atom": 0.4, "centre_eV": -7.82, "lower_mark_eV": -8.5, "upper_mark_eV": -6.1}, "Ga 4p": {"electrons_per_atom": 0.5, "centre_eV": -5.65, "lower_mark_eV": -7.0, "upper_mark_eV": -4.2}, "O 2p": {"electrons_per_atom": 5.1, "centre_eV": -4.62, "lower_mark_eV": -8.1, "upper_mark_eV": -1.7}, "H 1s": {"electrons_per_atom": 0.3, "centre_eV": -7.68, "lower_mark_eV": -8.3, "upper_mark_eV": -5.5}, "F 2p": {"electrons_per_atom": 5.6, "centre_eV": -4.27, "lower_mark_eV": -6.4, "upper_mark_eV": -3.2}}, "shares_within_0.3_eV_of_the_valence_band_top_percent": {"Mn 3d": 72, "F 2p": 17, "O 2p": 7, "the rest": 4}, "shares_within_0.3_eV_of_the_conduction_band_bottom_percent": {"Ga 4s": 32, "H 1s": 14, "F 2p": 5, "Ga 4p": 2, "Mn 3d": 1, "O 2p": 1, "the rest": 45}, "shares_of_the_highest_filled_state_percent": {"Mn 3d": 71, "O 2p": 13, "F 2p": 10, "H 1s": 1, "the rest": 5}, "shares_of_the_lowest_empty_state_percent": {"Ga 4s": 32, "H 1s": 15, "F 2p": 4, "Mn 3d": 1, "the rest": 48}}, "structure": {"cell": {"a": 7.515, "b": 10.771, "c": 6.6}, "sites": [["Mn", "4a", 0, 0, 0], ["Ga", "4c", 0.25, 0.25, 0.25], ["O", "8h", 0, 0.072, 0.6971], ["H", "16j", 0.1031, 0.0928, 0.6149], ["F", "4e", 0, 0.25, 0.3152], ["F", "16j", 0.2145, 0.1263, 0.0535]], "relaxed_in": "r²SCAN+U (U = 1.7 eV on Mn)", "starting_structure": "a calculated one from the Materials Project"}, "ground_state": {"method": "r²SCAN+U", "program": "our DFT code", "energy_above_hull_meV_per_atom": 0, "magnetic_order": "antiferromagnetic"}, "notes_on_the_results": {"notes": ["The rest of the states lies in shells that aren't named, such as most elements' outer s, or in no orbital, as between the atoms. At the conduction-band bottom it is so large that the named shells are a poor description. Most metals' empty p shells aren't projected on, so their neighbours' counts and shares take in part of that weight."]}, "run_times": {"this_property": ["Our DFT code, r²SCAN+U single point with density of states (26 atoms, 5×5×5 k-mesh, 11×11×11 k-mesh for the density of states, spin-polarised): 1.8 min on 16 vCPUs (AMD EPYC)."]}}